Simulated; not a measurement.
{"subject": "Segregation of Al in place of Si to the (112)[1-10] symmetric tilt boundary of WSi2 (C11b)", "series": ["Guests in place of Si at the (112)[1-10] symmetric tilt boundary of WSi2 (C11b), in which the guest changes", "Al in place of Si at the grain boundaries of WSi2 (C11b), in which the boundary changes"], "method": "Plane-wave PAW r²SCAN, at a cutoff of 330 eV, with no spin–orbit coupling, zero-point energy or entropy. The periodic cell has 168 sites and one guest for every 0.82 nm² of the boundary, 9.1 Å from its images. Its size is fixed, and its second boundary, whose atoms are held, is 14.1 Å away. The learned potential PET-MAD proposed forms at the boundary from 36 starts. r²SCAN relaxed 4 of those forms, mostly the likeliest to be lowest. The perfect crystal, in a cell of 81 sites, was searched likewise. Throughout, the perfect crystal included, the guest replaces one Si atom. It may prefer another sort of site, which isn't compared here. A guest beside a vacancy wasn't tried, and a large one may lie lower there. Relaxations ran to 0.015 eV/Å, looser than the program's default, on 5 k-points with a Gaussian smearing of 0.25 eV. Each energy is a single point on 24 k-points, at a smearing of 0.15 eV, with a search for lower electronic states, extrapolated to no smearing. In those the program solves a few k-points and interpolates to the rest, which isn't its default, and the search's trials take a coarser mesh. The other cells' meshes are about as dense. The other methods are such single points on r²SCAN's lowest structures, scaled to their own volume of WSi2: PBEsol (330 eV, lengths × 0.9988) and RPBE (330 eV, lengths × 1.011). Neighbours are an element's atoms up to 1.25 times as far as its nearest. A segregation energy is a form's energy less that of the guest's lowest form in the perfect crystal, so a negative one means that the boundary binds it. Whether the guest would dissolve or precipitate isn't tested.", "known_errors": "In our tests on 6 cases in conducting compounds, twice the area moved the lowest segregation energy by 0.03 eV on average (3% of the mean size, and at most 0.05 eV), and the change in the work of separation by 0.02 eV on average (2% of the mean size, and at most 0.03 eV). Harder searches on other potentials found a form over 0.05 eV lower, in the bulk or at the boundary, in 1 of 20 random cases, and on the faces in 1 of 20. The wider cells were of NiAl, RuAl and TiN, the searches were in those, ZrN and TaN, and neither had a silicide or an antisite. In MoSi2 and WSi2 a defect's energy can converge slowly with the cell's size. So a weak binding's sign may differ at a lower coverage. For Si sites at this twin the two cells' errors mostly cancel, so the perfect crystal's usual cell is kept. ", "lab_check": "Too few measurements could be compared to pass or fail our segregation energies in conducting compounds. Against the only one, a loosely measured free energy in NiAl, r²SCAN bound the guest too strongly, by 438% of the measured size.", "clean_boundary": {"method": "r²SCAN", "crystal": "C11b", "disorientation_deg": 60.27, "energy_J_m2": 1.663, "excess_volume_A": 0.39, "work_of_separation_J_m2": 3.43, "roomiest_hole_radius_A": 2.3, "roomiest_hole_radius_in_the_bulk_A": 1.74, "repeat_in_coincidence_cells": 1, "found_by": "A search of 8,055 trials on interatomic potentials, ranked by the learned PET-MAD, varied the grains' slide, the boundary's number of atoms and its repeat, at the crystal's composition. r²SCAN relaxed the lowest candidates, and this is the lowest of those that ended soundly, or the simplest that ties with it. Another form lies within 3% of its energy."}, "in_the_perfect_crystal": [{"form": "in place of Si", "r²SCAN": {"site_without_the_guest": {"neighbours": "9 Si at a mean 2.88 Å and 5 W at a mean 2.61 Å", "Voronoi_volume_A3": 13.4}, "guest_to_neighbours_A": {"Si": [2.57, 2.61, 2.61, 2.61, 2.61, 3.19, 3.19, 3.19, 3.19], "W": [2.63, 2.66, 2.66, 2.66, 2.66]}, "guest_Voronoi_volume_A3": 13.6, "largest_move_of_the_host_A": 0.04, "guest_Bader_charge_e": 2.08}}], "at_the_boundary": [{"form": "in place of Si, 2.8 Å from the plane", "such_places_per_nm2": 9.75, "r²SCAN": {"site_without_the_guest": {"neighbours": "5 W at a mean 2.64 Å and 9 Si at a mean 2.86 Å", "Voronoi_volume_A3": 13.7}, "guest_to_neighbours_A": {"Si": [2.59, 2.64, 2.64, 2.67, 2.7, 2.94, 2.94], "W": [2.64, 2.66, 2.66, 2.71, 2.79]}, "guest_Voronoi_volume_A3": 13.9, "largest_move_of_the_host_A": 0.06, "guest_Bader_charge_e": 2.03, "segregation_energy_eV": -0.09}}, {"form": "in place of Si, 1.3 Å from the plane (the roomiest site)", "such_places_per_nm2": 9.75, "r²SCAN": {"site_without_the_guest": {"neighbours": "5 W at a mean 2.66 Å and 5 Si at a mean 2.65 Å", "Voronoi_volume_A3": 14.6}, "guest_to_neighbours_A": {"Si": [2.59, 2.61, 2.61, 2.65, 2.71], "W": [2.65, 2.68, 2.7, 2.7, 2.82]}, "guest_Voronoi_volume_A3": 14.9, "largest_move_of_the_host_A": 0.05, "guest_Bader_charge_e": 1.92, "segregation_energy_eV": -0.05}}, {"form": "in place of Si, 3.6 Å from the plane (the tightest site)", "such_places_per_nm2": 9.75, "r²SCAN": {"site_without_the_guest": {"neighbours": "5 Si at a mean 2.57 Å and 5 W at a mean 2.60 Å", "Voronoi_volume_A3": 13.0}, "guest_to_neighbours_A": {"Si": [2.45, 2.54, 2.55, 2.64, 2.64], "W": [2.59, 2.64, 2.65, 2.65, 2.69]}, "guest_Voronoi_volume_A3": 13.2, "largest_move_of_the_host_A": 0.05, "guest_Bader_charge_e": 2.11, "segregation_energy_eV": 0.06}}, {"form": "off its site, on the plane, with one Si site left empty 1.5 Å away", "such_places_per_nm2": 9.75, "r²SCAN": {"site_without_the_guest": {"neighbours": "4 Si at a mean 2.47 Å and 4 W at a mean 2.62 Å", "Voronoi_volume_A3": 14.0}, "guest_off_that_site_A": 1.51, "guest_to_neighbours_A": {"Si": [2.45, 2.65, 2.65, 2.65, 2.65], "W": [2.6, 2.6, 3.18, 3.19]}, "guest_Voronoi_volume_A3": 16.2, "largest_move_of_the_host_A": 1.82, "guest_Bader_charge_e": 1.93, "segregation_energy_eV": 0.13}}], "lowest_form": {"segregation_energy_eV": {"r²SCAN": -0.09, "PBEsol": -0.08, "RPBE": -0.07}, "agreement": "The methods agree on the sign. In r²SCAN, PBEsol and RPBE the boundary binds the guest. They span 0.02 eV, or 22% of the largest."}, "cohesion": {"method": "The cell is parted at the weakest cut that was found for the clean boundary (others may be as weak) by 13 Å of vacuum, with a dipole correction, and relaxed. The change in the work of separation is the guest's energy on the faces less that in its lowest form at the boundary (Rice and Wang's measure), so a positive one strengthens it and a negative one embrittles it. This is ideal brittle parting, with no plasticity, and it matters only as far as the guest gathers there. r²SCAN relaxed 4 of the potential's forms on the faces.", "lab_check": "Too few measurements could be compared to pass or fail our changes to cohesion in conducting compounds. r²SCAN had the right sign for 0 of 2 guests that mechanical tests find to strengthen NiAl's boundaries, or for 2 of 2 with the guest left where the cut finds it. No other compound was checked.", "with_the_guest_in_its_lowest_form_on_or_just_under_either_face": {"form": "in place of Si, 1.9 Å beneath the outermost plane of a face that ends in Si", "r²SCAN": {"site_without_the_guest": {"neighbours": "5 W at a mean 2.62 Å and 4 Si at a mean 2.61 Å", "Voronoi_volume_A3": 15.5}, "guest_to_neighbours_A": {"Si": [2.55, 2.55, 2.67, 2.68], "W": [2.57, 2.63, 2.72, 2.72, 2.83]}, "guest_Voronoi_volume_A3": 16.5, "largest_move_of_the_host_A": 0.12, "guest_Bader_charge_e": 2.03, "change_in_work_function_eV": 0.01, "segregation_energy_eV": 0.29}, "change_in_work_of_separation_eV_per_guest": {"r²SCAN": 0.39, "PBEsol": 0.34, "RPBE": 0.33}, "at_this_coverage": {"r²SCAN": {"J_m2": 0.08, "percent_of_the_clean_work": 2.2}}, "agreement": "The methods agree on the sign. In r²SCAN, PBEsol and RPBE it raises the work of separation of the boundary. They span 0.06 eV, or 15% of the largest."}, "with_the_guest_left_where_that_cut_finds_it": "That cut misses the guest, which stays 3.4 Å under a face."}, "structure": {"about": "The lowest form at the boundary, relaxed in r²SCAN, in Å, from the guest outwards. The boundary is normal to z.", "cell": [[9.084, 0.0, 0.0], [4.542, 9.029, 0.0], [0.0, 0.0, 28.266]], "atoms": "Al 0.00 0.00 0.00; Si 0.00 -2.19 1.37; Si -2.26 1.08 -0.83; Si 2.26 1.08 -0.83; W 0.00 2.25 -1.39; W -2.31 -1.20 0.54; W 2.31 -1.20 0.54; Si 0.00 -0.03 -2.67; Si 0.00 2.31 1.39; W 0.00 -2.33 -1.38; W 0.00 0.01 2.79; Si -2.25 1.02 1.60; Si 2.25 1.02 1.60; Si -2.26 -1.18 -2.01; Si 2.26 -1.18 -2.01; W 2.28 3.34 0.53; W -2.28 3.34 0.53; Si -2.28 -3.44 -0.82; Si 2.28 -3.44 -0.82; W -2.27 1.08 -3.38; W 2.27 1.08 -3.38; Si 2.27 -3.49 1.62; Si -2.27 -3.49 1.62; Si 0.00 4.48 -0.03; Si -2.27 3.34 -2.03; Si 2.27 3.34 -2.03; Si -4.54 -0.03 -0.03; Si 0.00 2.20 -3.99; Si 2.28 1.03 3.85; Si -2.28 1.03 3.85; Si 0.00 -2.31 -3.98; Si 0.00 -2.22 4.08; Si 0.00 2.30 4.08; Si 0.00 4.48 -2.69; W 4.54 2.21 -1.37; Si -4.54 -2.21 1.40; W 0.00 -4.51 2.74; W -4.54 -2.30 -1.38; Si -4.54 -0.04 -2.69; Si 4.54 2.30 1.40; W 0.00 -0.06 -5.30; W 4.54 0.01 2.75; W -2.27 -3.44 -3.38; W 2.27 -3.44 -3.38; Si -2.27 -1.18 -4.68; Si 2.27 -1.18 -4.68; Si 0.00 -0.03 5.50; W 2.27 -1.17 4.95; W -2.27 -1.17 4.95; Si 2.27 -3.49 3.86; Si -2.27 -3.49 3.86; Si -2.27 3.34 -4.68; Si 2.27 3.34 -4.68; Si 4.54 4.48 -0.03; W 2.27 3.34 4.95; W -2.27 3.34 4.95; Si 4.54 2.20 -3.99; Si -4.54 -2.32 -3.98; Si -2.27 1.06 -5.98; Si 2.27 1.06 -5.98; Si -4.54 -2.21 4.07; Si 4.54 2.30 4.07; Si -2.27 1.08 6.29; Si 2.27 1.08 6.29; Si 4.54 4.48 -2.68; W 0.00 4.46 -5.30; W -4.54 -4.51 2.74; W -4.54 -0.06 -5.30; Si 0.00 2.20 -6.64; Si 0.00 -2.32 -6.64; Si 0.00 4.48 5.50; Si -4.54 -0.04 5.50; W 0.00 2.21 6.84; W 0.00 -2.30 6.84; Si -2.27 -3.46 -5.98; Si 2.27 -3.46 -5.98; Si 2.27 -3.44 6.29; Si -2.27 -3.44 6.29; W -2.27 -1.20 -7.30; W 2.27 -1.20 -7.30; Si 0.00 -0.06 -7.84; Si -2.27 -1.18 7.50; Si 2.27 -1.18 7.50; Si 0.00 -0.04 8.16; W 4.54 4.46 -5.30; W -2.27 3.32 -7.30; W 2.27 3.32 -7.30; Si 4.54 2.20 -6.64; Si -4.54 -2.32 -6.64; Si 4.54 4.48 5.50; W 4.54 2.21 6.84; Si -2.27 3.33 7.50; Si 2.27 3.33 7.50; W -4.54 -2.30 6.84; Si -2.27 1.05 -8.63; Si 2.27 1.05 -8.63; Si 0.00 4.45 -7.84; Si -4.54 -0.06 -7.84; W -2.27 1.07 8.84; W 2.27 1.07 8.84; Si 0.00 4.48 8.16; Si -4.54 -0.04 8.16; W 0.00 2.19 -9.19; W 0.00 -2.33 -9.19; Si -2.27 -3.46 -8.63; Si 2.27 -3.46 -8.63; Si 0.00 2.20 9.45; Si 0.00 -2.32 9.46; W -2.27 -3.44 8.84; W 2.27 -3.44 8.84; Si 4.54 4.45 -7.84; Si 0.00 -0.01 -10.28; Si 4.54 4.48 8.16; Si -2.27 -1.29 -10.06; Si 2.27 -1.29 -10.06; Si -2.27 -1.18 10.15; Si 2.27 -1.18 10.15; W 4.54 2.19 -9.19; W -4.54 -2.33 -9.19; Si 4.54 2.20 9.45; Si -4.54 -2.32 9.45; W 0.00 -0.06 10.76; Si -2.27 3.23 -10.06; Si 2.27 3.23 -10.06; Si -2.27 3.33 10.15; Si 2.27 3.33 10.15; Si 0.00 4.50 -10.28; Si -4.54 -0.01 -10.28; W 0.00 4.46 10.77; W -2.27 1.01 -11.40; W 2.27 1.01 -11.40; W -4.54 -0.06 10.76; Si -2.27 1.06 11.45; Si 2.27 1.06 11.45; Si 4.54 4.50 -10.28; W -2.27 -3.50 -11.40; W 2.27 -3.50 -11.40; Si -2.27 -3.46 11.45; Si 2.27 -3.46 11.45; Si 0.00 2.20 12.11; Si 0.00 -2.32 12.11; W 4.54 4.46 10.76; Si 0.00 -0.01 -12.52; Si -2.27 -1.29 -12.74; Si 2.27 -1.29 -12.74; W -2.27 -1.20 12.77; W 2.27 -1.20 12.77; Si 4.54 2.20 12.11; Si -4.54 -2.32 12.11; Si 0.00 4.50 -12.52; Si 0.00 -0.06 13.31; Si -4.54 -0.01 -12.52; Si -2.27 3.23 -12.74; Si 2.27 3.23 -12.74; W -2.27 3.32 12.77; W 2.27 3.32 12.77; W 0.00 2.19 -13.61; W 0.00 -2.33 -13.61; Si 0.00 4.45 13.31; Si 4.54 4.50 -12.52; Si -4.54 -0.06 13.31; Si -2.27 1.05 14.10; Si 2.27 1.05 14.10; W 4.54 2.19 -13.61; W -4.54 -2.33 -13.61; Si -2.27 -3.46 14.10; Si 2.27 -3.46 14.10; Si 4.54 4.45 13.31"}, "run_times": ["relaxations with the learned potential PET-MAD, which propose the guest's sites, 3 runs (81 to 168 atoms): 35 to 176 s each on 16 vCPUs (AMD EPYC, Intel Xeon).", "r²SCAN relaxation, 15 runs (81 to 168 atoms): 40 to 956 s each on 8 vCPUs (AMD EPYC, Intel Xeon).", "r²SCAN single point, with a search for lower electronic states, in the DFT code, 2 runs (81 atoms): 188 to 256 s each on 8 vCPUs (AMD EPYC).", "PBEsol stresses of the perfect crystal, for its lattice, in the DFT code (3 atoms): 22 s on 16 vCPUs (AMD EPYC).", "PBEsol single point, with a search for lower electronic states, in the DFT code, 2 runs (81 atoms): 91 to 115 s each on 8 vCPUs (AMD EPYC).", "RPBE stresses of the perfect crystal, for its lattice, in the DFT code (3 atoms): 25 s on 16 vCPUs (AMD EPYC).", "RPBE single point, with a search for lower electronic states, in the DFT code, 2 runs (81 atoms): 85 to 165 s each on 8 vCPUs (AMD EPYC).", "r²SCAN single point, with a search for lower electronic states, in the DFT code, 2 runs (168 atoms): 44 to 45 s each on one H100.", "r²SCAN single point, with a search for lower electronic states, in the DFT code, 6 runs (168 atoms): 371 to 875 s each on 16 vCPUs (AMD EPYC, Intel Xeon).", "PBEsol single point, with a search for lower electronic states, in the DFT code, 2 runs (168 atoms): 215 to 525 s each on 16 vCPUs (AMD EPYC).", "PBEsol single point, with a search for lower electronic states, in the DFT code, 2 runs (168 atoms): 26 to 46 s each on one H200.", "RPBE single point, with a search for lower electronic states, in the DFT code, 2 runs (168 atoms): 288 to 555 s each on 16 vCPUs (Intel Xeon).", "RPBE single point, with a search for lower electronic states, in the DFT code (168 atoms): 21 s on one H200.", "PBEsol single point, with a search for lower electronic states, in the DFT code (168 atoms): 36 s on one H100.", "RPBE single point, with a search for lower electronic states, in the DFT code, 2 runs (168 atoms): 26 to 27 s each on one H100."]}